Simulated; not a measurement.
{"formula": "LaV(PO4)2", "space_group": "C2", "property": "refractive index and optical absorption", "method": {"name": "r²SCAN+U by independent particles, moved to HSE06's gap, without excitons, local fields, phonons or spin–orbit coupling", "program": "dft", "known_error": "We have no test on magnets, and in our tests on 54 other crystals with direct gaps over 1.2 eV, it missed the refractive index measured below the gap by 3% on average."}, "notes": ["In a magnet one shift for all transitions is crude, and those within an ion's own shell, which colour many such crystals, are missing. r²SCAN+U misplaces the f levels of La, so the transitions from or to them are unreliable.", "The onsets share the error of HSE06's gap. In our tests on seven magnetic oxides of Ti or V, HSE06's gap was 0.9 to 2.2 eV wider than the measured one.", "The remaining notes are on the crystal's structure and ground state.", "In our tests on oxides, the gap in r²SCAN with a U missed measured ones by 0.5 eV on average, and was about as often too wide as too narrow.", "r²SCAN+U can choose the wrong magnetic order, or give one to a crystal that really has none."], "caution": "Some of these results are doubtful; see the notes after them.", "values": {"refractive_index_at_long_wavelengths": 1.75, "electronic_permittivity": 3.07, "refractive_index_at_589_nm": 1.77, "refractive_index_at_589_nm_by_polarisation": {"along b": 1.74, "at 33° from c": 1.76, "at 37° from a": 1.82}, "birefringence_at_long_wavelengths": 0.071, "birefringence_at_589_nm": 0.08, "abbe_number": 50, "onset_of_direct_absorption_at_1_per_μm_eV": 5.1, "onset_above_band_gap_eV": 1.65, "onset_of_direct_absorption_at_10_per_μm_eV": 5.55, "direct_absorption_at_589_nm_per_μm": 0, "efficiency_of_an_ideal_solar_cell_0.5_μm_thick_by_direct_absorption_percent": 0.2}, "structure": {"cell": {"a": 7.942, "b": 5.236, "c": 7.281, "beta": 93.92}, "sites": [["La", "2a", 0, 0, 0], ["V", "2b", 0, 0.9639, 0.5], ["P", "4c", 0.1313, 0.4598, 0.2787], ["O", "4c", 0.0088, 0.2313, 0.2969], ["O", "4c", 0.0345, 0.7161, 0.2805], ["O", "4c", 0.1997, 0.4249, 0.087], ["O", "4c", 0.2385, 0.9528, 0.5599]], "relaxed_in": "r²SCAN+U (U = 1 eV on V)", "starting_structure": "a calculated one from the Alexandria database"}, "ground_state": {"method": "r²SCAN+U", "program": "dft", "energy_above_hull_meV_per_atom": 22, "magnetic_order": "antiferromagnetic"}, "notes_on_the_results": {"notes": ["Every transition is moved up by 1.72 eV, which makes the least direct gap 3.45 eV, as in HSE06. That is also its band gap.", "The transition across r²SCAN+U's least direct gap is forbidden or nearly so: its Kane energy 2|p|²/m is under 0.01 eV. No transition at that point up to 3.0 eV higher has a mean Kane energy of 1 eV.", "Direct absorption that is under 1 per μm, but can still matter in a thick piece, begins at the least direct gap of 3.45 eV.", "Some polarisation reaches 1 per μm at 3.56 eV, but from 3.96 to 5.08 eV none does, and only at 5.40 eV do they all. The first polarisation lies at 19° from a and the last nearly perpendicular to the ac plane, 81° apart. In between, the strongest absorption falls back to 0.00 per μm, at 4.12 eV.", "Up to 10 eV, the mean ε₂, smoothed, has peaks of 1.2 at 5.7 eV and 2.8 at 9.2 eV.", "A weaker band lies below the main absorption, and the onset at 1 per μm may be either's."]}, "run_times": {"this_property": ["HSE06 single point (24 atoms, 32 k-points, spin-polarised): 59 s on 16 vCPUs (AMD EPYC).", "r²SCAN+U single point with independent-particle optics, 2 runs (24 atoms, 144 k-points, spin-polarised): 2.7 min (1 k-point for the optics, 68 empty bands) and 40 min (102 empty bands) on 16 vCPUs (AMD EPYC).", "Together these used 12 vCPU-hours."]}}